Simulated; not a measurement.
{"formula": "RbI", "space_group": "Fm-3m", "property": "the optical frequencies, with the atoms that move in each", "method": {"name": "lattice dynamics at Γ, starting from the crystal as relaxed in MS2", "program": "VASP 6.6.1", "run_in": "MS2", "as_run": ["VASP calculated the vibrations at Γ from displacements in MS2, for the relaxed crystal."], "in_general": "The harmonic frequencies at the zone centre of the primitive cell are calculated in the ground state's own method and magnetic order, for a metal or an insulator. They leave out the longitudinal shift, anharmonicity and the rest of the zone, so they can't show that a crystal is stable. Against 15 or more crystals' measurements, r²SCAN's and HSE06's highest frequency was typically 2 or 3% off, more if soft. Our DFT code gives the force constants, or VASP the forces on displaced atoms, from which our own scripts take them. The scripts impose the crystal's symmetry and the acoustic sum rule, and find the modes."}, "notes": ["VASP calculated the vibrations at Γ from displacements in MS2, for the relaxed crystal."], "structure": {"cell": {"a": 7.377}, "sites": [["Rb", "4a", 0, 0, 0], ["I", "4b", 0.5, 0.5, 0.5]], "relaxed_in": "MS2", "starting_structure": "a measured one from the Crystallography Open Database"}, "values": {"lowest_optical_vibration_at_Γ_in_cm⁻¹": 72, "highest_vibration_at_Γ_without_the_longitudinal_shift_in_cm⁻¹": 72}, "notes_on_the_results": {"notes": ["Optical vibrations at Γ in cm⁻¹: 72 (×3). Its kinetic energy is 60% Rb and 40% I. In a polar crystal these are the transverse frequencies.", "Each element's frequency in cm⁻¹, if one of its atoms moved in every primitive cell, all in step, with the other atoms held, as a root mean square over sites and directions: Rb 56 and I 46. The root mean square of all the frequencies at Γ, with the three acoustic ones as zero, is 51 cm⁻¹."]}, "run_times": {"this_calculation": ["VASP, MS2 forces in one displaced cell for Γ phonons, 2 runs (2 atoms, 5×5×5 k-mesh): 20 to 31 s each on 16 vCPUs."]}}